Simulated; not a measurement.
{"formula": "Fr2NiP2", "space_group": "Cmcm", "property": "relaxed structure and formation energy", "method": {"name": "r²SCAN+rVV10", "program": "dft", "known_error": "On compounds with a large volume per atom in our tests, it missed measured formation enthalpies by 0.06 eV per atom and volumes by 1.7% on average."}, "notes": ["DFT took every step of the relaxation. No distortion of lower symmetry was looked for, except any that an order of spins or orbitals brings, so the crystal may be unstable against one.", "The values with spin–orbit coupling rest on a further run, with no atom moved. All the others leave it out.", "The hull is built from a list of measured and predicted phases of these elements, in the same method. Most of those were relaxed by a learned potential and then loosely by DFT, which in a few left the potential's cell as it was.", "A label such as Fr1 counts that element's sites, in the structure's order.", "Our list of phases has no other structure of this formula, so none was compared.", "Nearly all the compounds of Fr from which the hull is built are copies of like elements' compounds, so a missing competing phase is likelier than usual.", "Francium has no stable isotope, so this crystal is radioactive."], "caution": "Some of these results are doubtful; see the notes after them.", "structure": {"cell": {"a": 7.045, "b": 14.691, "c": 5.93}, "sites": [["Fr", "4c", 0, 0.2134, 0.25], ["Fr", "4c", 0, 0.5907, 0.25], ["Ni", "4a", 0, 0, 0], ["P", "8g", 0.1543, 0.9134, 0.25]], "relaxed_in": "r²SCAN+rVV10", "before_relaxation": {"source": "a guess, made by putting other elements into another crystal's structure, with its cell estimated from like compounds, by learned potentials and a fit to DFT's volumes", "space_group": "Cmcm", "cell": {"a": 7.078, "b": 14.956, "c": 6.008}, "sites": [["Fr", "4c", 0, 0.2117, 0.25], ["Fr", "4c", 0, 0.5903, 0.25], ["Ni", "4a", 0, 0, 0], ["P", "8g", 0.1554, 0.9123, 0.25]]}}, "values": {"formation_energy_eV_per_atom": -0.548, "energy_above_hull_meV_per_atom": 0, "band_gap_eV": 0.67, "gap_is_direct": false, "least_direct_gap_eV": 0.89, "density_g_per_cm3": 6.13, "volume_Å3_per_atom": 30.68, "magnetic_order": "none", "formation_energy_with_spin_orbit_eV_per_atom": -0.554, "band_gap_with_spin_orbit_eV": 0.67, "least_direct_gap_with_spin_orbit_eV": 0.9, "dimensions_of_bonding": 3, "is_polar": false, "nearest_neighbours_Å": {"P–P": 2.17, "Ni–P": 2.24, "Fr–Ni": 3.47, "Fr–P": 3.57}, "neighbours": {"Fr1": "2 Ni at 3.47 Å, 6 P (4 at 3.67 and 2 at 3.82 Å) and 4 Fr (2 at 3.96 and 2 at 4.13 Å) [2 more P at 4.54 Å]", "Fr2": "6 P (2 at 3.57 and 4 at 3.84 Å), 6 Fr (2 at 3.96, 2 at 3.99 and 2 at 4.13 Å) and 4 Ni at 4.05 Å", "Ni": "4 P at 2.24 Å, 2 Ni at 2.96 Å and 2 Fr at 3.47 Å", "P": "1 P at 2.17 Å, 2 Ni at 2.24 Å and 6 Fr at 3.57 to 3.84 Å"}, "lowest_mixture_of_other_formulas": [{"formula": "FrNi2P2", "space_group": "C2/m", "share_of_atoms": 0.5, "formation_energy_eV_per_atom": -0.581, "structure_is_by_analogy": true}, {"formula": "Fr4P3", "space_group": "Cmcm", "share_of_atoms": 0.467, "formation_energy_eV_per_atom": -0.473, "structure_is_by_analogy": true}, {"formula": "Fr", "share_of_atoms": 0.033}], "energy_above_that_mixture_meV_per_atom": -37}, "notes_on_the_results": {"notes": ["With a gap as narrow as this crystal's, r²SCAN+rVV10 can put the wrong valley lowest, as it does in Ge.", "Through its 4 P, Ni shares edges with 2 Ni. That count leaves out Fr.", "The formation energy is relative to bcc Fr (a calculated form, as the solid has never been made), ferromagnetic fcc Ni and black P (measured enthalpies usually start from red P or else from white P, which lies higher).", "The relaxed crystal is itself among the listed phases, one built by analogy with a form of Cs₂PdP₂.", "No moments survive from a start with parallel spins.", "The band gap is indirect, from Γ to a point near k = (0.37, 1, 0.28). The least direct gap lies at a point near k = (0.37, 1, 0). Here k is in the reciprocal axes of the conventional cell.", "At its size, the gap in r²SCAN+rVV10 is typically 20 to 40% too narrow, by our tests, and can be under half the real one."]}, "run_times": {"relaxation_and_ground_state": ["r²SCAN+rVV10 single point, 4 runs (10 atoms): from 27 s (48 k-points) to 82 s (128 k-points) on 4 vCPUs (Intel Xeon), summing to 3.1 min.", "r²SCAN+rVV10 relaxation (10 atoms, 75 k-points, 5 steps): 40 s on 16 vCPUs (Intel Xeon).", "r²SCAN+rVV10 single point with band energies (10 atoms, 90 k-points, bands at 97 k-points): 24 s on 16 vCPUs (Intel Xeon).", "r²SCAN+rVV10 single point with band energies (10 atoms, 90 k-points, bands at 21 k-points): 45 s on 4 vCPUs (AMD EPYC).", "r²SCAN+rVV10+SOC single point with band energies (10 atoms, 48 k-points, bands at 14 k-points): 73 s on 16 vCPUs (Intel Xeon).", "Together these used 52 vCPU-minutes."]}}